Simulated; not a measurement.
{"formula": "Ti3Ir2CuGa2Al", "space_group": "Amm2", "property": "magnetic moments under pressure", "method": {"name": "r²SCAN, from cells of slightly less and more volume with the shape and atoms relaxed, at 0 K", "program": "dft", "known_error": "In our tests of r²SCAN on three strongly magnetic metals, the net moment's fall with pressure was within 12% of the measured one in two of them, but three times too small in YFe₂, and in 29 crystals whose d ln m/d ln V was 1 or more, another meta-GGA found no magnetic order in half, and typically differed by a factor of two in the rest."}, "notes": ["The values leave out spin–orbit coupling."], "caution": "The crystal's structure or ground state is in some doubt; see the notes after the results.", "structure": {"cell": {"a": 2.973, "b": 12.446, "c": 7.174}, "sites": [["Ti", "2a", 0, 0, 0], ["Ti", "4d", 0, 0.1933, 0.4288], ["Ir", "4e", 0.5, 0.1629, 0.1196], ["Cu", "2a", 0, 0, 0.6197], ["Ga", "4e", 0.5, 0.1399, 0.755], ["Al", "2b", 0.5, 0, 0.3437]], "relaxed_in": "r²SCAN", "starting_structure": "a calculated one from the Open Quantum Materials Database"}, "values": {"log_moment_slope_with_log_volume": 1.75, "hydrostatic_bulk_modulus_GPa": 178}, "ground_state": {"method": "r²SCAN", "program": "dft", "energy_above_hull_meV_per_atom": 6, "magnetic_order": "antiferromagnetic"}, "notes_on_the_results": {"notes": ["With 2% less and more volume (steps of 0.02 in ln V), and the shape and atoms relaxed, in the same magnetic order, the pressure changes by +3.71 and −3.39 GPa, which is a bulk modulus of 178 GPa. Each 1% of volume changes a by 0.39%, b by 0.31% and c by 0.30%.", "The integral of the spin density's size, which is 0.07 μB per atom, changes by −3.54% when squeezed and by +3.45% when stretched, so d ln m/d ln V is 1.75.", "The remaining notes are on the crystal's structure and ground state.", "Only some starts reach its moments, and DFT often gives such a metal moments that the real one lacks, so this one's may not be real."]}, "run_times": {"this_property": ["r²SCAN relaxation in a fixed cell, 8 runs (9 atoms, 660 k-points, spin-polarised): from 47 s (2 steps) to 88 s (4 steps) on 16 vCPUs (AMD EPYC), summing to 9.2 min."]}}